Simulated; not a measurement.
{"formula": "CaF2", "space_group": "Pnma", "property": "point defect", "of": {"defect": "interstitial Cu"}, "method": {"name": "r²SCAN supercell at one k-point, searched from several starting structures in PBEsol, relaxed in VASP, given its energies by single points in our DFT code, corrected for its size, and set against HSE06's band edges", "program": "VASP 6.6.1 for the supercells' structures, with our DFT code for their energies, our DFT code for the band edges and the permittivity, and pydefect 0.10.1 for the correction", "known_error": "Twenty-nine levels of Ti to Cu, nearly all in tetrahedral semiconductors, were 0.2 eV from measured ones on average, but both in gaps of over 3.5 eV were 0.8 too high; formation energies were 0.5 eV off for Schottky and Frenkel pairs, nearly all in halides, and a like calculation of neutral oxygen vacancies was 0.8 eV off. All those tests but the oxygen vacancies' had VASP's energies for the supercells, and not our DFT code's. The cells weren't relaxed again in our DFT code, which would usually change the energies only slightly. A capture's relaxation and emission peak are more sensitive to that."}, "notes": ["Charges from +3 to −3 were calculated, in a supercell of 72 atoms whose images lie 9.8 Å apart. There, at one mean-value k-point, away from Γ, VASP relaxed 22 defect structures with PBEsol, and then, with r²SCAN, the best at each charge that the defect held. A relaxation stops, often at its first step in the second functional, once it is predicted to gain under 4 meV more in the first or 8 meV in the second, and that gain is counted. One that runs out of steps may have up to 50 meV left. The size correction (after Kumagai and Oba) uses a static permittivity of 10.0 to 11.6 by axis.", "Where Cu has a partly filled d or f shell, its levels are less sure, since r²SCAN misplaces such a shell.", "The remaining notes are on the crystal's structure and ground state.", "A real form can lie above another if it is made at high pressure or temperature. DFT can also misrank two forms, as r²SCAN puts rutile above anatase, and hcp Co above bcc.", "The gap of a halide in r²SCAN is typically 25 to 35% too narrow, by our tests."], "caution": "Some of these results are doubtful; see the notes after them.", "values": {"host_band_gap_eV": 10.02, "stable_charges": [2, 1, -1], "further_charges_may_be_stable": true, "transition_levels": [{"charges": "+2/+1", "above_valence_band_eV": 3.61, "below_conduction_band_eV": 6.41}, {"charges": "+1/-1", "above_valence_band_eV": 7.01, "below_conduction_band_eV": 3.01}], "formation_energy_with_fermi_level_at_valence_band_top_eV": {"+2": -4.63, "+1": -1.02, "0": 6.76, "-1": 13.01}, "formation_energy_with_fermi_level_in_mid_gap_eV": 3.99, "growth_for_these_energies": {"favours_the_defect": "most", "chemical_potentials_from_elements_at_0_K_eV": {"Cu": 0.0}, "in_equilibrium_with": ["elemental Cu"]}, "unpaired_electrons": {"+2": 1, "+1": 0, "-1": 0}, "capture_of_a_carrier": {"charge_before": 2, "captures": "electron", "zero_phonon_line_eV": 6.4, "relaxation_energy_eV": 1.96, "mean_phonon_energy_meV": 57, "huang_rhys_factor": null, "classical_barrier_to_nonradiative_capture_eV": null, "emission_peak_if_radiative_eV": 4.45, "emission_width_at_300_K_eV": 0.88}}, "structure": {"cell": {"a": 5.927, "b": 3.563, "c": 6.972}, "sites": [["Ca", "4c", 0.2492, 0.25, 0.111], ["F", "4c", 0.3573, 0.25, 0.426], ["F", "4c", 0.479, 0.25, 0.8355]], "relaxed_in": "r²SCAN", "starting_structure": "a calculated one from the Materials Project"}, "ground_state": {"method": "r²SCAN", "program": "our DFT code", "energy_above_hull_meV_per_atom": 35, "magnetic_order": "none"}, "notes_on_the_results": {"notes": ["Aligned by the mean electrostatic potential, HSE06's valence-band top lies 1.04 eV below r²SCAN's, and its conduction-band bottom 0.25 eV above r²SCAN's, whose gap is 8.73 eV with the supercell's settings. Unless it is said below, a deep level stays put while those edges move, so its depth changes by that edge's shift.", "The formation energies and levels are from single points in our DFT code with r²SCAN, at the same k-point, on the structures that VASP relaxed: the perfect cell's and the defect's at charges of +3, +2, +1, 0, −1, −2 and −3. The elements' energies are our DFT code's too, as the chemical potentials are. The structures, the spins, the orbitals that decide which states count and the relaxation that follows a capture are VASP's. So are r²SCAN's own gap and band edges above, and the energy by which the perfect crystal traps a carrier, which therefore compares only roughly with the energies here.", "The level (+1/−1) takes more than one electron at once (negative U), and there the charge 0 lies 0.77 eV higher.", "At a charge of +1, it has 4 F at 1.87 to 2.12 Å. At a charge of +2, with one unpaired electron and 72% of the atoms' spin on one Cu, it has 5 F at 1.81 to 1.99 Å. At a charge of +3, it has 5 F at 1.76 to 2.03 Å, and 2 Ca atoms have moved 0.7 to 0.9 Å away from it. At a charge of −1, it has 7 F at 2.64 to 3.21 Å and 5 Ca at 2.69 to 2.77 Å, and one F atom has moved 3.7 Å away from it. At a charge of −2, with one unpaired electron and 80% of the atoms' spin on one Cu and four Ca, it has 5 Ca at 2.61 to 2.81 Å and 6 F at 2.72 to 3.04 Å, and one F atom has moved 3.6 Å away from it.", "At a charge of +2 the defect can capture an electron from the conduction-band bottom, which frees 6.40 eV. The atoms then move, by 2.9 amu^½ Å in mass-weighted distance, and give 1.96 eV to phonons, so the emission peaks at 4.45 eV. Of that relaxation, 0.69 eV is the correction for the cell's size, mostly for the ions' polarisation beyond it. The motion and its forces are only those within the cell. By the forces that set off that motion, the phonons' mean energy is 57 meV. That makes the band 0.78 eV wide at half its height in the cold, and 0.88 eV at 300 K. The classical barrier to capture and the Huang–Rhys factor are too sensitive to the small forces that were left on the initial structure to be given. Any error in HSE06's gap passes into these energies. Stiff modes rule the phonons' mean energy, so a Huang–Rhys factor made from it would be a lower bound. This isn't the light of a transition within Cu's own d or f shells, which wasn't calculated. The electron is taken from its band's edge, though by this method it first traps itself in this crystal, by 0.62 eV, which would lower the zero-phonon line by as much. In our tests in GaN, this method's emission peaks were 0.15 to 0.9 eV too low.", "At a charge of +3, but for the move of the valence-band top to HSE06's, holes are bound hardly more deeply than in the perfect crystal, if at all, and may lie on the host. So that charge isn't counted. A charge more negative than −1 would be unusual for this defect, and isn't counted. Its last electrons may be trapped on the host's atoms beside it. Whether a charge more positive than +2 is stable isn't known, since that turns on an energy that this method can't give. Whether a charge more negative than −1 is stable isn't known, since that turns on an energy that this method can't give.", "These numbers aren't settled, and are only for information. With the Fermi level at the valence-band top, the formation energy came out at −5.30 eV at a charge of +3, 21.93 eV at −2 and 31.54 eV at −3. Counted from the valence-band top, the runs put the level (+3/+2) at 0.67 eV, the level (−1/−2) at 8.92 eV and the level (−2/−3) at 9.61 eV.", "With the Fermi level less than 2.31 eV above the valence-band top its energy is below zero, so it would form until it had pushed the Fermi level back.", "No charge more positive than +3 was calculated, though it may reach one, so a level may be missing, and the formation energy too high. Each charge's spin was chosen at a k-point that splits degenerate levels, and in PBEsol unless another came close there, so a higher one may be the true one. Only its likeliest places were calculated, so a lower one may have been missed. At a charge of −1 and −2 it has pushed one F so far that it may have taken that atom's site, and left that atom as the interstitial. The two may then cost less apart. Only the nearest neighbours are listed, so longer bonds may be left out. HSE06 often makes so wide a gap too narrow, by a few tenths of an eV or, in the widest, by over 2 eV, so levels may lie further from one edge or both than is given, and one just inside the true gap may be missed. The edges' error also passes into the formation energies of charged states, and of those with a shallow or localised carrier.", "The remaining notes are on the crystal's structure and ground state.", "The crystal lies 35 meV per atom above another structure of this formula, a measured one (COD 2300449) in space group Fm-3m."]}, "run_times": {"this_property": ["Our DFT code, r²SCAN single point, 9 runs: from 6 s (12 atoms, 60 k-points) to 1.7 min (73 atoms, 1 k-point, spin-polarised, charged cell) on 4 vCPUs, summing to 7.5 min.", "Our DFT code, HSE06 single point (12 atoms, 32 k-points): 14 s on 16 vCPUs (AMD EPYC).", "Our DFT code, r²SCAN single point with band energies (12 atoms, 160 k-points, bands at 4 k-points): 9 s on 4 vCPUs (AMD EPYC).", "Our DFT code, r²SCAN DFPT Γ-point phonons, permittivity and Born charges with their ground state (12 atoms, 60 k-points, further k-points of its own for the field's response): 15 s on 16 vCPUs (AMD EPYC).", "pydefect, finite-size charge corrections, 29 runs: 2 to 3 s each on 4 vCPUs (AMD EPYC), summing to 62 s.", "Its runs, timed or not, include those on the perfect crystal, and any on an element, but not those behind its hull of competing phases."]}}